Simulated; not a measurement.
{"material": "amorphous Si₅₀Ge₂₀Se₃₀", "nominal_atomic_percent": {"Ge": 20.0, "Se": 30.0, "Si": 50.0}, "how_its_cells_were_made": "A learned potential (a NEP) cooled 6 melts of about 100 atoms (starting temperature 1200 K) at 0.7 K/ps, under 0.3 GPa, and another, PET-MAD, annealed them. VASP, in r²SCAN+rVV10 without spin, then relaxed each glass's atoms and volume at 0 K. The melts were cooled under a load, which was chosen to bring six trial glasses near their measured densities. So fast a quench leaves more disorder than a real glass has, and the composition may really crystallise or unmix.", "cell": "Number 2 of 6. One cell's values scatter about the glass's.", "atoms_in_the_cell": {"Ge": 20, "Se": 30, "Si": 50}, "structure": {"method": "A learned potential's quench, last relaxed in r²SCAN+rVV10 by our DFT code.", "cubic_cell_side_angstrom": 13.393, "positions_angstrom": {"Ge": [[8.14, 9.31, 10.53], [10.4, 6.95, 4.69], [8.48, 1.47, 3.98], [3.45, 3.99, 2.34], [6.78, 7.25, 0.06], [9.51, 1.18, 11.72], [0.49, 3.15, 12.94], [4.51, 7.51, 12.16], [5.79, 10.19, 2.47], [6.33, 2.87, 0.52], [7.76, 7.0, 11.13], [8.58, 8.55, 3.91], [8.43, 4.76, 7.75], [2.8, 3.85, 13.39], [4.0, 0.3, 12.09], [10.44, 6.32, 7.1], [11.96, 4.37, 7.42], [6.5, 11.16, 10.7], [9.81, 10.78, 4.2], [3.25, 9.33, 10.92]], "Se": [[13.11, 1.73, 9.52], [1.29, 6.45, 11.07], [5.82, 3.86, 10.69], [11.0, 12.76, 7.48], [0.99, 12.01, 7.1], [5.3, 6.36, 8.25], [6.25, 2.39, 8.06], [9.99, 2.71, 7.33], [8.25, 13.21, 10.08], [3.43, 0.82, 6.03], [6.95, 12.73, 6.52], [1.46, 7.2, 5.31], [4.5, 10.51, 7.46], [6.6, 8.32, 5.36], [11.43, 7.41, 9.08], [1.77, 10.64, 3.23], [11.86, 1.1, 4.55], [9.79, 3.48, 10.54], [8.93, 9.99, 8.36], [4.24, 4.47, 5.63], [4.44, 10.4, 0.5], [1.57, 8.52, 8.39], [1.01, 13.22, 1.38], [3.53, 13.23, 9.73], [4.32, 7.02, 2.53], [4.63, 0.15, 2.74], [0.72, 3.4, 5.42], [2.67, 3.52, 8.61], [7.41, 4.71, 5.21], [11.78, 9.84, 5.37]], "Si": [[12.04, 7.07, 2.85], [8.15, 12.61, 4.54], [0.86, 6.38, 3.25], [11.33, 6.11, 12.65], [9.8, 9.89, 12.13], [4.75, 8.77, 4.02], [1.71, 12.91, 12.56], [2.31, 10.15, 6.95], [11.58, 8.44, 12.66], [4.75, 4.17, 7.9], [1.24, 4.05, 3.23], [8.96, 10.66, 0.72], [4.57, 2.72, 12.32], [8.11, 1.29, 0.23], [5.62, 6.15, 10.52], [5.7, 1.26, 6.16], [13.03, 4.92, 11.58], [7.66, 8.9, 1.67], [12.37, 10.92, 7.28], [2.64, 6.19, 12.93], [12.09, 3.8, 9.76], [7.5, 12.51, 0.69], [9.95, 11.81, 9.25], [9.3, 4.46, 1.95], [2.18, 7.34, 1.57], [9.42, 2.12, 1.92], [9.51, 4.74, 4.24], [0.12, 1.1, 11.72], [10.2, 2.6, 5.07], [1.58, 10.48, 12.39], [12.9, 3.42, 1.71], [6.6, 12.34, 2.81], [5.17, 2.4, 2.57], [9.22, 5.33, 11.98], [2.71, 2.97, 6.36], [6.49, 2.63, 4.46], [4.39, 11.11, 9.66], [11.43, 5.28, 1.44], [12.95, 9.81, 11.24], [10.91, 10.98, 2.02], [12.81, 9.22, 8.95], [1.19, 9.49, 1.25], [12.23, 9.03, 1.48], [2.55, 9.15, 4.81], [7.65, 4.95, 0.38], [11.25, 11.43, 11.16], [5.64, 12.0, 12.77], [11.62, 1.55, 2.3], [11.55, 13.39, 12.36], [12.07, 12.94, 1.21]]}}, "density": {"method": "The volume that VASP's r²SCAN+rVV10 gave after the learned potential's quench.", "known_error": "It was about 4% under the measured density in 32 chalcogenide glasses and films.", "g_per_cm3": 3.61}, "thermal_conductivity": {"method": "Calculated by the harmonic theory of Allen and Feldman, in r²SCAN+rVV10 without spin, by our plane-wave PAW DFT code. That relaxed the cell's atoms again at its volume, to 0.003 eV/Å, and found its force constants by perturbation theory, at 300 eV and Γ. They were interpolated to 4×4×4 wavevectors. The long-ranged forces of the Born charges are left out in this cell, where the filled and empty levels at that k-point, which may be a defect's, lie within 0.5 eV, and the levels there are smeared by 0.05 eV. A mode's diffusivity sums its couplings to the others by the heat flux, and we gave that sum's delta function a Gaussian's standard deviation of 0.66 meV, which is four spacings of the lower half of the modes. The modes have Bose–Einstein statistics, and the structure is frozen at every temperature. Anharmonicity, the long free paths of sound waves, any electrons' heat and a film's interfaces are left out.", "known_error": "It usually reads low, and it failed its check on changes. For about 35 chalcogenide glasses and films at room temperature, it gave a median of about 0.75 of the measured value, and 0.6 to 1.15 for eight in ten. Most bulk selenides read about 0.7, as did Ge₂Sb₂Te₅, the best-measured film, while one laboratory's films and two Te-rich glasses mostly read high. It followed the changes among bulk Ge–Ga–Se glasses, but among like tellurides it did worse than assuming none. Other temperatures are unchecked, and many such glasses soften or crystallise below 600 K.", "cautions": ["Some of these results are doubtful; see the notes after them."], "at_300_k_w_per_m_k": 0.264, "along_x_y_and_z_at_300_k_w_per_m_k": [0.27, 0.278, 0.245], "by_temperature_w_per_m_k": {"100 K": 0.209, "150 K": 0.237, "200 K": 0.251, "250 K": 0.259, "300 K": 0.264, "400 K": 0.27, "500 K": 0.272, "600 K": 0.274}, "notes_on_the_results": {"cautions": ["In this cell, some interpolated modes away from Γ are imaginary, and are left out."]}}, "run_times": ["r²SCAN+rVV10 relaxation, perturbation theory and Allen–Feldman sums in our DFT code (100 atoms): 493 s on 16 vCPUs (AMD EPYC)."]}